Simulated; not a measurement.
{"formula": "Ba3LaO4", "space_group": "Pmn2_1", "property": "phonon spectrum", "method": {"name": "harmonic phonons by finite displacements in r²SCAN", "program": "Our DFT code for the forces and phonopy 4.13 for the interpolation, with our own scripts for the force constants and sums", "known_error": "In our tests of r²SCAN, 11 of 136 crystals with a measured structure had an imaginary mode, and in 7 crystals whose lowest mode was at 20i to 73i cm⁻¹, VASP's lay within 9 cm⁻¹ of it."}, "notes": ["The force constants are from frozen waves at 8 distinct wavevectors, on a superlattice that is at least 10 Å across.", "The electrons are smeared by 0.15 eV, which weakens any anomaly that comes from the Fermi surface.", "The zone's boundary is listed only where a wave doubles the cell.", "The k-points can move a metal's low modes far: in our tests a denser mesh raised one by half in one metal, and made a large imaginary one real in another.", "The spectrum is that of this magnetic state, and weak moments that the real metal lacks could hide an instability.", "The dispersion's lines are in the reciprocal axes of the conventional cell, and run from Γ up to the wave that doubles the primitive cell. A point with * is interpolated, which is least sure for the lowest branches, and can make a real mode imaginary.", "A negative frequency is an imaginary one.", "Wavevectors q are in the reciprocal axes of the conventional cell.", "The remaining notes are on the crystal's structure and ground state.", "Without a U, r²SCAN can turn an insulating oxide or halide with moments into a metal.", "r²SCAN can give a metal moments that are too large, or that the real one lacks, and can choose the wrong order."], "caution": "Some of these results are doubtful; see the notes after them.", "values": {"has_imaginary_modes": true, "most_imaginary_frequency_cm-1": -41, "most_imaginary_at": "q = (0, 1/2, 1/2)", "highest_frequency_cm-1": 455, "optical_frequencies_at_gamma_cm-1": [15, 44, 51, 57, 77, 82, 83, 83, 88, 88, 96, 98, 104, 108, 110, 113, 114, 123, 124, 124, 135, 147, 148, 155, 158, 165, 177, 184, 187, 193, 200, 201, 210, 226, 229, 254, 265, 270, 293, 306, 311, 332, 333, 434, 441], "frequencies_at_zone_boundary_cm-1": {"q = (0, 1/2, 1/2)": [-41, -41, 51, 51, 61, 61, 65, 65, 72, 72, 79, 79, 89, 89, 95, 95, 114, 114, 128, 128, 142, 142, 143, 143, 172, 172, 183, 183, 187, 187, 219, 219, 238, 238, 248, 248, 256, 256, 284, 284, 307, 307, 333, 333, 356, 356, 444, 444], "q = (1/2, 1/2, 1/2)": [-29, -29, 44, 44, 56, 56, 57, 57, 62, 62, 71, 71, 91, 91, 94, 94, 129, 129, 134, 134, 140, 140, 143, 143, 156, 156, 175, 175, 206, 206, 212, 212, 244, 244, 249, 249, 280, 280, 287, 287, 291, 291, 305, 305, 370, 370, 448, 448], "q = (0, 1/2, 0)": [-25, 23, 33, 39, 48, 50, 56, 63, 69, 73, 84, 88, 89, 95, 96, 96, 98, 108, 110, 111, 116, 121, 128, 130, 147, 148, 155, 157, 159, 171, 183, 192, 192, 201, 203, 214, 229, 232, 247, 259, 282, 290, 299, 306, 312, 327, 432, 435], "q = (0, 0, 1/2)": [-23, -23, 48, 48, 59, 59, 62, 62, 67, 67, 71, 71, 86, 86, 92, 92, 104, 104, 138, 138, 148, 148, 152, 152, 173, 173, 185, 185, 186, 186, 215, 215, 244, 244, 247, 247, 256, 256, 291, 291, 305, 305, 335, 335, 361, 361, 453, 453], "q = (1/2, 0, 1/2)": [-16, -16, 46, 46, 54, 54, 56, 56, 68, 68, 76, 76, 80, 80, 82, 82, 122, 122, 131, 131, 145, 145, 149, 149, 160, 160, 178, 178, 200, 200, 211, 211, 247, 247, 248, 248, 283, 283, 287, 287, 300, 300, 305, 305, 374, 374, 455, 455], "q = (1/2, 0, 0)": [30, 30, 43, 43, 55, 55, 60, 60, 85, 85, 90, 90, 94, 94, 99, 99, 107, 107, 112, 112, 119, 119, 123, 123, 150, 150, 154, 154, 166, 166, 185, 185, 196, 196, 202, 202, 227, 227, 246, 246, 269, 269, 296, 296, 353, 353, 441, 441], "q = (1/2, 1/2, 0)": [37, 37, 44, 44, 58, 58, 69, 69, 70, 70, 80, 80, 91, 91, 99, 99, 102, 102, 109, 109, 117, 117, 124, 124, 147, 147, 162, 162, 166, 166, 170, 170, 196, 196, 208, 208, 230, 230, 246, 246, 267, 267, 294, 294, 344, 344, 441, 441]}, "dispersion_cm-1": {"(ζ, 0, 0)": {"ζ = 0": [0, 0, 0, 15, 44, 51, 57, 77, 82, 83, 83, 88, 88, 96, 98, 104, 108, 110, 113, 114, 123, 124, 124, 135, 147, 148, 155, 158, 165, 177, 184, 187, 193, 200, 201, 210, 226, 229, 254, 265, 270, 293, 306, 311, 332, 333, 434, 441], "ζ = 1/4*": [14, 22, 32, 44, 48, 51, 60, 66, 73, 87, 88, 88, 94, 95, 101, 102, 103, 109, 112, 115, 121, 122, 125, 130, 148, 149, 158, 159, 160, 177, 179, 185, 193, 198, 202, 206, 226, 229, 247, 258, 271, 281, 294, 309, 337, 350, 437, 442], "ζ = 1/2": [30, 30, 43, 43, 55, 55, 60, 60, 85, 85, 90, 90, 94, 94, 99, 99, 107, 107, 112, 112, 119, 119, 123, 123, 150, 150, 154, 154, 166, 166, 185, 185, 196, 196, 202, 202, 227, 227, 246, 246, 269, 269, 296, 296, 353, 353, 441, 441]}, "(0, ζ, 0)": {"ζ = 0": [0, 0, 0, 15, 44, 51, 57, 77, 82, 83, 83, 88, 88, 96, 98, 104, 108, 110, 113, 114, 123, 124, 124, 135, 147, 148, 155, 158, 165, 177, 184, 187, 193, 200, 201, 210, 226, 229, 254, 265, 270, 293, 306, 311, 332, 333, 434, 441], "ζ = 1/4*": [-19, 14, 32, 34, 39, 46, 54, 69, 82, 84, 86, 87, 89, 90, 96, 101, 102, 109, 112, 113, 119, 120, 128, 132, 146, 149, 154, 157, 166, 170, 183, 190, 194, 200, 202, 214, 227, 231, 249, 260, 282, 291, 300, 311, 321, 330, 433, 438], "ζ = 1/2": [-25, 23, 33, 39, 48, 50, 56, 63, 69, 73, 84, 88, 89, 95, 96, 96, 98, 108, 110, 111, 116, 121, 128, 130, 147, 148, 155, 157, 159, 171, 183, 192, 192, 201, 203, 214, 229, 232, 247, 259, 282, 290, 299, 306, 312, 327, 432, 435]}, "(0, 0, ζ)": {"ζ = 0": [0, 0, 0, 15, 44, 51, 57, 77, 82, 83, 83, 88, 88, 96, 98, 104, 108, 110, 113, 114, 123, 124, 124, 135, 147, 148, 155, 158, 165, 177, 184, 187, 193, 200, 201, 210, 226, 229, 254, 265, 270, 293, 306, 311, 332, 333, 434, 441], "ζ = 1/4*": [30, 37, 37, 42, 55, 55, 56, 59, 61, 71, 75, 82, 91, 92, 92, 99, 101, 104, 124, 129, 134, 136, 142, 151, 162, 171, 175, 179, 181, 187, 195, 209, 218, 222, 222, 229, 244, 248, 288, 289, 289, 292, 310, 327, 329, 339, 441, 446], "ζ = 1/2": [-23, -23, 48, 48, 59, 59, 62, 62, 67, 67, 71, 71, 86, 86, 92, 92, 104, 104, 138, 138, 148, 148, 152, 152, 173, 173, 185, 185, 186, 186, 215, 215, 244, 244, 247, 247, 256, 256, 291, 291, 305, 305, 335, 335, 361, 361, 453, 453]}}, "density_of_states": {"bin_width_cm-1": 25, "percent_of_modes": [1, 6, 11, 12, 9, 9, 8, 6, 7, 7, 4, 7, 3, 3, 2, 0, 0, 4, 0], "percent_imaginary": 1.5}, "mean_frequency_cm-1": null, "zero_point_energy_meV_per_atom": null, "vibrational_entropy_J_per_K_mol_atoms": null, "isochoric_heat_capacity_J_per_K_mol_atoms": null}, "structure": {"cell": {"a": 9.06, "b": 7.936, "c": 5.358}, "sites": [["Ba", "2a", 0, 0.1654, 0], ["Ba", "4b", 0.2476, 0.3407, 0.4992], ["La", "2a", 0, 0.8297, 0.5084], ["O", "2a", 0, 0.1245, 0.4975], ["O", "2a", 0, 0.8366, 0.9703], ["O", "4b", 0.2287, 0.6996, 0.4976]], "relaxed_in": "r²SCAN", "starting_structure": "a calculated one from the Alexandria database"}, "ground_state": {"method": "r²SCAN", "program": "our DFT code", "energy_above_hull_meV_per_atom": 83, "magnetic_order": "ferromagnetic", "kind_of_order_is_decided_in_this_method": false}, "notes_on_the_results": {"notes": ["The imaginary modes weren't calculated again with more k-points, although too few can make one where the bands are steep.", "There are imaginary modes at 5 of the 8 wavevectors that were calculated. The lowest calculated mode is 41i cm⁻¹ at q = (0, 1/2, 1/2). It has 53% of its kinetic energy on Ba and 38% on La. So in r²SCAN the crystal would distort at 0 K, but that functional can invent such a mode in a magnetic metal. In our test it gave a stable ferromagnet (hcp Co) a mode of about 250i cm⁻¹ in two codes, where PBEsol has a real one at 266 cm⁻¹.", "The sums over the modes don't count as values, since they need every mode to be real. With every imaginary mode, which is 1.5% of all, taken as a real one of the same size, the sums over the zone give a mean frequency of 170 cm⁻¹, a zero-point energy of 31.7 meV per atom, and at 298 K an entropy of 36.4 and a heat capacity of 23.2 J/(K·mol of atoms). The lowest gap in the spectrum runs from 374 to 432 cm⁻¹.", "It's calculated as a metal, without LO–TO splitting, so if the real crystal has a gap, the top of each band of modes may be too low.", "The forces are those of its calculated ferromagnetic order at 0 K.", "The remaining notes are on the crystal's structure and ground state.", "The magnetic order is undecided, since a rougher run with opposed spins, which are slight within the atomic spheres, ended near or below parallel spins and wasn't followed up."]}, "run_times": {"this_property": ["Our DFT code, r²SCAN single point, 119 runs (spin-polarised): from 33 s (16 atoms, 96 k-points) to 2.5 min (32 atoms, 48 k-points) on 16 vCPUs, summing to 2.5 h.", "phonopy, phonon spectrum and thermal properties from given force constants (16 atoms): 2 s on 4 vCPUs (Intel Xeon).", "phonopy, phonon density of states from given force constants (16 atoms): 2 s on 4 vCPUs (Intel Xeon).", "phonopy, phonon dispersion from given force constants (16 atoms): 1 s on 4 vCPUs (Intel Xeon).", "Together these used 40 vCPU-hours."]}}